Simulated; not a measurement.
{"formula": "Mg2SiO4", "space_group": "Fd-3m", "property": "point defect", "of": {"defect": "Li on Mg's site"}, "method": {"name": "DD-RSH-CAM supercell at one k-point, with the atoms held where r²SCAN left them after a search in PBEsol, and corrected for its size", "program": "VASP 6.6.1, with our DFT code for the band gap and the permittivities, and pydefect 0.10.1 for the correction", "known_error": "Four deep acceptors' levels were 0.4 to 1.2 eV deeper than measured."}, "notes": ["VASP then ran DD-RSH-CAM on four of the defect's structures and on the perfect cell, with the atoms held. Those are the states that were stable in r²SCAN or might become so, and the hybrid hasn't tested any other charge. The valence-band top is the perfect cell's highest level, moved by r²SCAN's step from its k-point to the true top, and the gap of 9.2 eV is DD-RSH-CAM's by our DFT code. DD-RSH-CAM's share of exact exchange falls from 100% at short range to 34% at long range, which is the inverse of the crystal's electronic permittivity, and is half way between at 0.3 Å.", "This Li has no valence electron left to give once the defect's charge is −1, so at +1 the further holes are on the host's atoms. Only the nearest neighbours are listed, so longer bonds may be left out.", "The remaining notes are on the crystal's structure and ground state.", "A real form can lie above another if it is made at high pressure or temperature. DFT can also misrank two forms, as r²SCAN puts rutile above anatase, and hcp Co above bcc.", "The gap in r²SCAN is typically 20 to 30% too narrow, by our tests."], "caution": "Some of these results are doubtful; see the notes after them.", "structure": {"origin_choice": 2, "cell": {"a": 8.061}, "sites": [["Mg", "16c", 0, 0, 0], ["Si", "8b", 0.375, 0.375, 0.375], ["O", "32e", 0.2558, 0.2558, 0.2558]], "relaxed_in": "r²SCAN", "starting_structure": "a calculated one from the Materials Project"}, "values": {"host_band_gap_eV": 9.18, "stable_charges": [1, 0, -1], "further_charges_may_be_stable": true, "transition_levels": [{"charges": "+1/0", "above_valence_band_eV": 1.65, "below_conduction_band_eV": 7.54}, {"charges": "0/-1", "above_valence_band_eV": 2.66, "below_conduction_band_eV": 6.52}]}, "ground_state": {"method": "r²SCAN", "program": "our DFT code", "energy_above_hull_meV_per_atom": 55, "magnetic_order": "none"}, "notes_on_the_results": {"notes": ["Charges from +3 to −1 were calculated, in a supercell of 84 atoms whose images lie 9.9 Å apart. There, at one mean-value k-point, away from Γ, VASP relaxed 16 defect structures with PBEsol, and then, with r²SCAN, the best at each charge that the defect held. A relaxation stops, often at its first step in the second functional, once it is predicted to gain under 4 meV more in the first or 8 meV in the second, and that gain is counted. One that runs out of steps may have up to 50 meV left. The size correction (after Kumagai and Oba) uses a static permittivity of 7.5.", "As the Fermi level rises through the gap, the defect's charge goes from +1 to 0, then −1. (+1/0) lies 1.65 eV above the valence-band top and 7.54 eV below the conduction-band bottom. (0/−1) lies 2.66 eV above the valence-band top and 6.52 eV below the conduction-band bottom.", "Counting from the valence-band top, the study from r²SCAN's energies, in HSE06's gap of 7.0 eV, has (0/−1) at 1.87 eV. That puts (0/−1) 5.11 eV below HSE06's conduction-band bottom. That study's energy at a charge of 0 isn't plain r²SCAN's, whose self-interaction tends to spread a carrier. The trapped hole's energy is taken from its orbital, as calculated in the same structure without that carrier.", "At a charge of −1, it has 6 O at 2.10 Å, where Mg had 6 O at 2.06 Å. At a charge of 0, with one unpaired electron and 82% of the atoms' spin on one O, it has 5 O at 1.90 to 2.15 Å, where Mg had 6 O at 2.06 Å (of which 1 O is now 2.40 Å away). At a charge of +1, it has 6 O at 1.89 to 2.16 Å, where Mg had 6 O at 2.06 Å, and lies 0.3 Å off the site, and two O have formed a bond of 1.55 Å.", "At a charge of +1, DD-RSH-CAM leaves a force of 1.8 eV/Å, net of any in the perfect cell, on an atom, so that state might gain up to some tenths of an eV by relaxing. With self-interaction taken out, the study in r²SCAN traps a hole 1.87 eV from the valence-band top, at a charge of 0. Methods can differ by half an eV or more on such a carrier, even on one structure.", "No starting structure put a second hole into the first one's distortion, so a state with two may lie lower than any here, which would deepen its level or add one.", "In the study in r²SCAN, the last hole at a charge of +1 is bound hardly more deeply, if at all, than one that traps itself in the perfect crystal, which gains 0.84 eV with its self-interaction avoided. So it may belong or pass to the host, and that charge may not be stable. In our tests on nine oxides of Zn, Cd or main-group metals, DD-RSH-CAM's gap was always wider than the measured one, by 0.7 eV on average. So this gap may be too wide, and levels may lie nearer one edge or both than is given.", "The remaining notes are on the crystal's structure and ground state.", "The crystal lies 55 meV per atom above another structure of this formula, a measured one (COD 9014297) in space group Pnma."]}, "run_times": {"this_property": ["Our DFT code, r²SCAN DFPT permittivity and Born charges with their ground state (14 atoms, 4×4×4 k-mesh, further k-points of its own for the field's response): 17 s on 4 vCPUs (Intel Xeon Platinum 8175M).", "Our DFT code, RPA@r²SCAN dielectric matrix at one q-point with its ground state (14 atoms, 4 k-points, 1,176 empty bands, 150 eV screening cutoff): 8 s on 16 vCPUs (AMD EPYC).", "Our DFT code, DD-RSH-CAM single point (14 atoms, 4×4×4 k-mesh): 12 s on 16 vCPUs (AMD EPYC).", "Our DFT code, DD-RSH-CAM's screened stand-in single point with band energies (14 atoms, 4×4×4 k-mesh, bands at 1 k-point): 18 s on 16 vCPUs (AMD EPYC).", "Our DFT code, r²SCAN single point (14 atoms, 4×4×4 k-mesh): 2 s on 4 vCPUs (AMD EPYC 9R45).", "Our DFT code, HSE06 single point with band energies (14 atoms, 4×4×4 k-mesh, bands at 1 k-point): 18 s on 16 vCPUs (AMD EPYC).", "Our DFT code, r²SCAN single point with band energies (14 atoms, 5×5×5 k-mesh, bands at 4 k-points): 6 s on 4 vCPUs (AMD EPYC).", "Our DFT code, r²SCAN DFPT Γ-point phonons, permittivity and Born charges with their ground state (14 atoms, 4×4×4 k-mesh, further k-points of its own for the field's response): 22 s on 4 vCPUs (AMD EPYC 9R45).", "pydefect, finite-size charge corrections, 23 runs: 2 to 3 s each on 4 vCPUs (AMD EPYC), summing to 50 s.", "Its runs, timed or not, include those on the perfect crystal, and the semilocal search for the defect's structures."]}}